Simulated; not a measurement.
{"formula": "ScTi6Ge4", "space_group": "R-3m", "property": "orbital make-up of the electronic states", "method": {"name": "r²SCAN, with Löwdin's projections of the states", "program": "our DFT code", "known_error": "In our tests on 61 crystals, our DFT code and VASP agreed within 0.05 eV on a centre and 1 point on a share nine times in ten, but another choice of orbitals often changes a share by 10 to 60% of itself, and typically moves a centre by 0.1 eV, or by 0.3 for an early metal's d and 0.7 for a metal's p."}, "notes": ["Our DFT code projects the states on free atoms' orbitals, made orthogonal by Löwdin's method, and our own script averages over energy, so counts and shares are approximate.", "A shell's centre is the mean energy of the middle 80% of its filled states, over all its element's atoms, and its marks are the means around their 10% and 90% points. Its count includes its share of the bonds, so a formally empty shell has one too.", "Energies are from the Fermi level, and states are counted down to −17 eV. A shell may have gaps between its marks, so its centre is a mean and needn't be a level. Weight in a distant band can pull a mark far out, and the centre too.", "Densities of states are of both spins, and are converged to about 5%, except beside narrow peaks and in dips. Those at the Fermi level are averaged over about 0.1 eV, so beside a steep edge they take in its tail.", "The rest of the states lies in shells that aren't named, such as most elements' outer s, or in no orbital, as between the atoms. Most metals' empty p shells aren't projected on, so their neighbours' counts and shares take in part of that weight.", "The d shell of Sc is wide enough to take in part of the neighbours' states, so its weight in the filled states and at the Fermi level can be too high.", "The remaining notes are on the crystal's structure and ground state.", "r²SCAN can give a metal moments that are too large, or that the real one lacks, and can choose the wrong order."], "caution": "The crystal's structure or ground state is in some doubt; see the notes after the results.", "values": {"filled_shells": {"Sc 3d": {"electrons_per_atom": 1.9, "centre_eV": -1.75, "lower_mark_eV": -6.0, "upper_mark_eV": -0.3}, "Ti 3d": {"electrons_per_atom": 2.9, "centre_eV": -1.66, "lower_mark_eV": -4.4, "upper_mark_eV": -0.3}, "Ge 4s": {"electrons_per_atom": 1.4, "centre_eV": -9.01, "lower_mark_eV": -10.1, "upper_mark_eV": -6.1}, "Ge 4p": {"electrons_per_atom": 3.3, "centre_eV": -2.95, "lower_mark_eV": -4.9, "upper_mark_eV": -1.2}}, "states_at_the_fermi_level_per_eV_per_atom": 0.72, "mean_states_per_eV_per_atom_in_ranges_from_the_fermi_level": {"−1.5 to 0 eV": 0.76, "−0.3 to 0 eV": 0.69, "0 to 0.3 eV": 0.77, "0 to 1.5 eV": 0.76}, "shares_at_the_fermi_level_percent": {"Ti 3d": 79, "Sc 3d": 8, "Ge 4p": 7, "the rest": 5}, "states_at_the_fermi_level_per_eV_per_atom_of_its_element": {"Sc 3d": 0.64, "Ti 3d": 1.05, "Ge 4s": 0.008, "Ge 4p": 0.14}}, "structure": {"cell": {"a": 5.546, "c": 20.984}, "sites": [["Sc", "3a", 0, 0, 0], ["Ti", "18h", 0.1649, 0.8351, 0.4361], ["Ge", "6c", 0, 0, 0.1267], ["Ge", "6c", 0, 0, 0.3328]], "relaxed_in": "r²SCAN", "starting_structure": "a calculated one from the Open Quantum Materials Database"}, "ground_state": {"method": "r²SCAN", "program": "our DFT code", "energy_above_hull_meV_per_atom": 122, "magnetic_order": "ferromagnetic", "kind_of_order_is_decided_in_this_method": false}, "notes_on_the_results": {"notes": ["Within 1.5 eV of the Fermi level the density of states, per eV and atom and averaged over about 0.1 eV, is highest (1.06) at the upper end of that range. Within 1.5 eV of the Fermi level it is lowest (0.58) at +0.35 eV.", "The remaining notes are on the crystal's structure and ground state.", "The magnetic order is undecided, since the lowest states are too close to rank with confidence."]}, "run_times": {"this_property": ["Our DFT code, r²SCAN single point with density of states (11 atoms, 8×8×8 k-mesh, 14×14×14 k-mesh for the density of states, spin-polarised): 1.7 min on 16 vCPUs (Intel Xeon)."]}}